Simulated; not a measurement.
{"formula": "Sr3Al2P4", "space_group": "C2/c", "property": "point defect", "of": {"defect": "Si on Al's site"}, "method": {"name": "HSE06 supercell at one k-point, with the atoms held where r²SCAN left them after a search in PBEsol, and corrected for its size", "program": "VASP 6.6.1, with our DFT code for the band gap and the permittivities, and pydefect 0.10.1 for the correction", "known_error": "Twenty donors' levels were 0.13 eV from measured ones on average, but the eight deeper than 0.1 eV were 0.3 off and the worst 1.2."}, "notes": ["Charges from +1 to −1 were calculated, in a supercell of 54 atoms whose images lie 10.2 Å apart. There, at one mean-value k-point, away from Γ, VASP relaxed eleven defect structures with PBEsol, and then, with r²SCAN, the best at each charge that the defect held. A relaxation stops, often at its first step in the second functional, once it is predicted to gain under 4 meV more in the first or 8 meV in the second, and that gain is counted. One that runs out of steps may have up to 50 meV left. The size correction (after Kumagai and Oba) uses a static permittivity of 13.3 to 17.2 by axis.", "Only the nearest neighbours are listed, so longer bonds may be left out.", "The remaining notes are on the crystal's structure and ground state.", "The gap in r²SCAN is typically 20 to 30% too narrow, by our tests."], "caution": "Some of these results are doubtful; see the notes after them.", "structure": {"cell": {"a": 13.199, "b": 10.184, "c": 6.682, "beta": 91.21}, "sites": [["Sr", "4e", 0, 0.0983, 0.25], ["Sr", "8f", 0.1226, 0.3692, 0.5427], ["Al", "8f", 0.2051, 0.1231, 0.9197], ["P", "8f", 0.1186, 0.3225, 0.0237], ["P", "8f", 0.1608, 0.0789, 0.5789]], "relaxed_in": "r²SCAN", "starting_structure": "a calculated one from the Materials Project"}, "values": {"host_band_gap_eV": 1.98, "stable_charges": [1, -1], "further_charges_may_be_stable": true, "transition_levels": [{"charges": "+1/-1", "above_valence_band_eV": 1.86, "below_conduction_band_eV": 0.11}]}, "ground_state": {"method": "r²SCAN", "program": "our DFT code", "energy_above_hull_meV_per_atom": 0, "magnetic_order": "none"}, "notes_on_the_results": {"notes": ["VASP then ran HSE06 on four of the defect's structures and on the perfect cell, with the atoms held. Those are the states that were stable in r²SCAN or might become so, and the hybrid hasn't tested any other charge. The valence-band top is the perfect cell's highest level, moved by r²SCAN's step from its k-point to the true top, and the gap of 2.0 eV is HSE06's by our DFT code.", "As the Fermi level rises through the gap, the defect's charge goes from +1 to −1. (+1/−1) lies 1.86 eV above the valence-band top and 0.11 eV below the conduction-band bottom. It takes more than one electron at once, but there the charge 0 lies 0.01 eV higher, so near that a negative U isn't shown.", "Counting from the valence-band top, the study from r²SCAN's energies, in the same gap, has (+1/0) at 1.74 eV. That study's energy at a charge of 0 isn't plain r²SCAN's, whose self-interaction tends to spread a carrier. The trapped electron's energy is taken from its orbital, as calculated in the same structure without that carrier. Not all of that study's levels are settled.", "At a charge of +1, it has 4 P at 2.27 to 2.31 Å, where Al had 4 P at 2.38 to 2.44 Å. At a charge of −1, it has 3 P at 2.28 to 2.32 Å, where Al had 4 P at 2.38 to 2.44 Å (of which 1 P is now 3.20 Å away).", "No starting structure put a second electron into the first one's distortion, so a state with two may lie lower than any here, which would deepen its level or add one.", "The level (+1/−1) lies so near the conduction-band bottom that the charge −1 may not be stable.", "The remaining notes are on the crystal's structure and ground state.", "Learned potentials relaxed some other structures of this formula and put them higher, and DFT didn't calculate them, so one may still be lower."]}, "run_times": {"this_property": ["Our DFT code, r²SCAN single point (18 atoms, 24 k-points): 9 s on 4 vCPUs (AMD EPYC).", "Our DFT code, HSE06 single point (18 atoms, 36 k-points): 84 s on 32 vCPUs (AMD EPYC).", "Our DFT code, r²SCAN single point with band energies (18 atoms, 50 k-points, bands at 4 k-points): 13 s on 4 vCPUs (AMD EPYC).", "Our DFT code, r²SCAN DFPT Γ-point phonons, permittivity and Born charges with their ground state (18 atoms, 32 k-points, further k-points of its own for the field's response): 81 s on 16 vCPUs (AMD EPYC).", "pydefect, finite-size charge corrections, 18 runs: 2 to 5 s each on 4 vCPUs (AMD EPYC), summing to 59 s.", "Its runs, timed or not, include those on the perfect crystal, and the semilocal search for the defect's structures."]}}